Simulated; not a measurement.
{"formula": "Nd3Si2S8Br", "space_group": "C2/c", "property": "dielectric response", "method": {"name": "r²SCAN perturbation theory, at 0 K", "program": "our DFT code", "known_error": "In our tests against measurements, in r²SCAN, electronic permittivities of main-group and closed-shell compounds were typically 4% too high (65 crystals), and static ones under 20 were 4% off (85, mostly measured at room temperature), but no tested crystal had 4f in the core without being an oxide."}, "notes": ["The indices and the reflectance, at normal incidence, hold well below the gap and above the vibrations, and the polarisability is by Clausius and Mossotti's relation. A single permittivity is a mean over directions, and the single index and the reflectance follow from the mean electronic permittivity. The principal indices are listed lowest first, and the birefringence is their spread.", "Tensors have x along a and y in the plane of a and b, and a Born tensor is that of the atom at its site's listed position, with a row for each direction of the field. An element's sites are numbered in the structure's order.", "The listed frequencies are harmonic, at Γ and transverse, with each degenerate set given once. Stability away from Γ wasn't calculated.", "The remaining notes are on the crystal's structure and ground state.", "Nd is calculated as trivalent, with its 4f electrons held in the core, so their moment and levels are left out. Its PAW file is pslibrary's, regenerated with an added f projector that was set by agreement with VASP.", "The gap in r²SCAN is usually too narrow, but the 4f levels that are left out, above all Pr's and Tb's, can really lie inside a wide gap, and make the real one narrower still."], "structure": {"cell": {"a": 15.751, "b": 7.724, "c": 10.954, "beta": 97.38}, "sites": [["Nd", "4e", 0, 0.1098, 0.25], ["Nd", "8f", 0.1959, 0.3782, 0.6844], ["Si", "8f", 0.1599, 0.0343, 0.0299], ["S", "8f", 0.0666, 0.1566, 0.5485], ["S", "8f", 0.1454, 0.2485, 0.1446], ["S", "8f", 0.1483, 0.0944, 0.8403], ["S", "8f", 0.2165, 0.4289, 0.4151], ["Br", "4e", 0, 0.5053, 0.25]], "relaxed_in": "r²SCAN", "starting_structure": "a measured one from the Crystallography Open Database"}, "values": {"static_permittivity": 13.8, "electronic_permittivity": 5.68, "ionic_permittivity": 8.14, "refractive_index": 2.38, "principal_refractive_indices": [2.361, 2.363, 2.425], "birefringence": 0.064, "reflectance_below_the_gap": 0.167, "electronic_polarisability_Å3_per_formula_unit": 48.1, "static_permittivity_tensor": [[13.5, 0, -0.3], [0, 11.7, 0], [-0.3, 0, 16.3]], "electronic_permittivity_tensor": [[5.58, 0, -0.01], [0, 5.57, 0], [-0.01, 0, 5.88]], "born_charges_e": [{"site": "Nd1", "mean": 3.96, "tensor": [[4.97, 0, -0.15], [0, 3.03, 0], [-0.02, 0, 3.88]]}, {"site": "Nd2", "mean": 3.99, "tensor": [[3.42, 0.39, 0.02], [0.26, 4.55, 0.33], [-0.12, 0.03, 3.99]]}, {"site": "Si", "mean": 2.72, "tensor": [[2.27, 0.06, -0.16], [-0.38, 2.45, 0.29], [-0.05, 0.2, 3.44]]}, {"site": "S1", "mean": -1.96, "tensor": [[-1.92, -0.13, -0.18], [-0.17, -1.81, -0.15], [-0.25, -0.18, -2.13]]}, {"site": "S2", "mean": -2.01, "tensor": [[-1.83, -0.21, 0.12], [-0.16, -2.43, -0.62], [0.17, -0.52, -1.78]]}, {"site": "S3", "mean": -2.01, "tensor": [[-1.83, -0.3, 0.14], [-0.19, -1.59, 0.39], [0.13, 0.49, -2.6]]}, {"site": "S4", "mean": -1.95, "tensor": [[-1.56, -0.26, -0.01], [-0.3, -1.74, 0.14], [0.01, 0.17, -2.55]]}, {"site": "Br", "mean": -1.52, "tensor": [[-2.08, 0, 0.3], [0, -1.86, 0], [0.23, 0, -0.63]]}], "infrared_active_frequencies_cm-1": [51, 57, 65, 69, 84, 104, 107, 114, 114, 128, 128, 135, 137, 140, 154, 157, 169, 177, 178, 200, 202, 215, 233, 250, 250, 261, 262, 272, 276, 286, 290, 409, 417, 521, 530, 536, 543, 550, 572], "permittivity_that_each_adds": [1.31, 0.02, 0.29, 1.37, 0.03, 0.0, 0.06, 0.3, 0.37, 0.6, 0.1, 0.47, 0.41, 0.4, 0.29, 0.31, 0.0, 0.09, 0.14, 0.03, 0.28, 0.01, 0.03, 0.13, 0.13, 0.03, 0.06, 0.2, 0.0, 0.17, 0.01, 0.0, 0.01, 0.09, 0.11, 0.11, 0.06, 0.13, 0.01], "other_optical_frequencies_cm-1": [51, 56, 57, 61, 66, 79, 82, 93, 100, 108, 114, 117, 117, 128, 138, 145, 151, 156, 158, 172, 186, 192, 206, 208, 215, 216, 245, 248, 278, 284, 291, 291, 304, 307, 411, 412, 520, 535, 535, 545, 547, 550], "highest_polar_longitudinal_frequency_cm-1": 579}, "ground_state": {"method": "r²SCAN", "program": "our DFT code", "energy_above_hull_meV_per_atom": 0, "magnetic_order_without_4f_moments": "none"}, "notes_on_the_results": {"notes": ["Of the 8.14 that the ions add to the mean permittivity, 1.37 comes from the vibration at 69 cm⁻¹ (kinetic energy 56% Br and 35% Nd) and 1.31 from that at 51 cm⁻¹ (84% Nd and 10% S). The polar vibrations' mean frequency, weighted by what each adds and taken over inverse squares, is 87 cm⁻¹.", "The lowest optical vibration's kinetic energy is 60% Br and 34% Nd, and the highest one's 63% Si and 37% S.", "The structure's symmetry forbids piezoelectricity."]}, "run_times": {"this_property": ["Our DFT code, r²SCAN DFPT Γ-point phonons, permittivity and Born charges with their ground state (28 atoms, 18 k-points, 144-point k-mesh for the field's response in a reduced basis): 16 min on 16 vCPUs (AMD EPYC)."]}}